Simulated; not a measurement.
{"material": "C2/m Ni₃Sn₄(001) on P-6m2 MoC(10-10)", "family": "joints between two conductors", "design": {"substrate": "MoC", "film": "Ni3Sn4", "fit": 1}, "method": "One abrupt interface between two stoichiometric slabs in vacuum, at 0 K, with the film strained to the substrate. Indices are on the axes of each space group's standard setting. Each crystal was relaxed beforehand in r²SCAN+rVV10 in VASP. The learned potential PET-MAD ranked its faces and endings, and with D3 chose the arrangement, and but for magnetic metals and some other magnets set the film's thinning and inner displacements and each slab's far face, which DFT holds as they are. r²SCAN+rVV10 in our DFT code (PAW, 480 eV, dipole correction) relaxed up to 6 Å on each side of the interface, and the same atoms of each slab alone, for up to three pairs of endings. The values are those of the pair with the highest work of separation less the cost of its two cuts, which is the potential's less what the bare slabs gain in DFT.", "check_against_measurements": {"summary": "The works were compared with published values for 30 pairs. The 6 pairs of solid elements, whose values rest on estimated surface energies, were 0.27 J/m² off (root mean square), but the 24 of a metal on a carbide, nitride or boride, mostly measured as liquid drops and then raised by 28% (the median by which the solid metals' calculated surface energies exceed their liquids' measured surface tensions), were 1.3 J/m² too high on average, and their differences hardly beat predicting none (1.15 against 1.26 J/m²). The work functions of 41 faces, nearly all of elements, were 0.31 eV off, and 0.11 eV too low on average. Works between other compounds, and the distance, are unchecked. About a fifth of the library was added after this comparison: most of its magnets, ordered alloys and semimetals, every crystal of over 24 atoms, and those with Pr, Nd or a noble gas.", "properties": {"work of separation": {"bar": "missed, with an error in a change of 1.18 J/m², against a bar of 0.45 and 1.44 for predicting no change", "least_change_taken_as_resolved": "1.45 J/m²"}, "contact potential": {"bar": "missed, with an error in a change of 0.41 eV, against a bar of 0.30 and 0.82 for predicting no change", "least_change_taken_as_resolved": "0.45 eV"}}}, "warnings": ["Nothing tests whether the two crystals would react, or whether this interface could be grown. Other faces, endings or oxygen contents can give very different values."], "substrate": {"formula": "MoC", "space_group": "P-6m2", "lattice_lengths_A": [2.909, 2.909, 2.82], "face": "(10-10)", "cells_in_the_ending": 1, "outer_planes_before_relaxing": "C, Mo at 0.8 Å, C at 2.5 Å", "bare_work_function_eV": 5.39}, "film": {"formula": "Ni3Sn4", "space_group": "C2/m", "lattice_lengths_A": [12.135, 4.041, 5.201], "face": "(001)", "cells_in_the_ending": 1, "outer_planes_before_relaxing": "NiSn, Sn at 0.7 Å, Ni at 1.7 Å, Sn at 2.6 Å", "note": "The lattice lengths are the unstrained crystal's, and the bare levels the strained film's.", "bare_work_function_eV": 4.41}, "fit": "1 cell of Ni₃Sn₄(001) on 3 of MoC(10-10), with [010] along [1-213], in 24.6 Å² and 51 atoms; the film is strained by +1.8% and −1.4% in the plane and +0.0% along its normal", "values": {"work_of_separation_J_per_m2": 2.99, "shortest_distance_across_A": 2.02, "contact_potential_eV": -0.98}, "standard_errors": {}, "definitions": {"work_of_separation_J_per_m2": "The energy to part the interface into two relaxed slabs, with the film still strained.", "shortest_distance_across_A": "The shortest distance between an atom of the substrate and one of the film.", "contact_potential_eV": "The film's work function less the substrate's, on the bare faces that join."}, "search": ["the learned potential PET-MAD, with D3's dispersion, relaxed 32 placings, and has a work of separation of 3.00 J/m² for this one", "MoC ends, before relaxing and in one cell of its face, in C, Mo at 0.8 Å, C at 2.5 Å", "Ni₃Sn₄ ends, before relaxing and in one cell of its face, in NiSn, Sn at 0.7 Å, Ni at 1.7 Å, Sn at 2.6 Å"], "other_endings": [], "bonding": "shortest distance across 2.02 Å (Ni–C, the film's atom first); contacts within 1.17 times their covalent radii and 0.7 Å of both atoms' shortest: Ni–C 8.1 per nm² at 2.02–2.09 Å, Sn–C 12.2 per nm² at 2.33–2.43 Å, Ni–Mo 4.1 per nm² at 2.71 Å, Sn–Mo 4.1 per nm² at 2.92 Å", "structure": {"cell_A": [[2.82, 2.909, 0.0], [-5.639, 2.909, 0.0], [0.0, 0.0, 40.32]], "symbols": "Mo C Mo C Mo C Mo C Mo C Mo C Mo C Mo C Mo C Mo C Mo C Mo C Mo C Mo C Mo C Ni Sn Sn Ni Sn Sn Ni Ni Sn Sn Ni Sn Sn Ni Ni Sn Sn Ni Sn Sn Ni", "substrate_atoms": 30, "positions_from_the_learned_potential_A": [[-2.82, 5.81, 7.38], [-1.41, 4.36, 8.08], [-2.82, 4.36, 9.81], [-1.41, 2.91, 10.65], [-2.82, 5.82, 12.33], [-1.41, 4.36, 13.17], [-2.82, 4.36, 14.84], [-1.41, 2.92, 15.66], [-2.82, 2.91, 17.36], [-1.38, 4.37, 18.09], [-0.0, 2.9, 7.38], [-4.23, 4.36, 8.08], [-0.0, 1.45, 9.81], [-4.23, 2.91, 10.65], [-0.0, 2.91, 12.33], [1.41, 1.45, 13.17], [0.0, 1.45, 14.84], [-4.23, 2.91, 15.68], [-2.82, 5.8, 17.38], [1.36, 1.44, 18.16], [-2.82, 2.9, 7.38], [-1.41, 1.45, 8.08], [-0.0, 4.36, 9.81], [1.41, 2.91, 10.65], [-2.82, 2.91, 12.33], [-1.41, 1.45, 13.17], [-2.82, 1.46, 14.84], [1.42, 2.9, 15.67], [-0.0, 2.91, 17.33], [-1.37, 1.46, 18.07], [-1.39, 2.65, 32.84], [1.14, 2.99, 32.94], [-3.93, 2.33, 32.48], [0.13, 1.11, 31.43], [-1.5, 2.84, 30.4], [1.85, 2.23, 29.88], [-4.01, 2.49, 29.72], [-2.33, 3.68, 28.08], [0.29, 3.9, 27.97], [-4.84, 3.31, 27.34], [-0.81, 2.08, 26.4], [-2.42, 3.77, 25.45], [0.91, 3.17, 24.82], [-4.93, 3.4, 24.71], [-3.27, 4.62, 23.08], [-3.49, 1.94, 23.0], [-0.09, 1.34, 22.29], [-1.77, 3.02, 21.44], [-3.24, 4.74, 20.31], [-0.03, 4.16, 19.96], [-0.09, 1.49, 19.62]], "relaxed_positions_A": [[-2.82, 5.81, 7.38], [-1.41, 4.36, 8.08], [-2.82, 4.36, 9.81], [-1.41, 2.91, 10.65], [-2.82, 5.82, 12.33], [-1.41, 4.36, 13.17], [-2.82, 4.36, 14.84], [-1.42, 2.91, 15.66], [-2.83, 2.92, 17.34], [-1.37, 4.39, 18.05], [-0.0, 2.9, 7.38], [-4.23, 4.36, 8.08], [-0.0, 1.45, 9.81], [-4.23, 2.91, 10.65], [0.0, 2.91, 12.33], [1.41, 1.45, 13.17], [-0.0, 1.45, 14.84], [-4.23, 2.91, 15.68], [-2.83, 5.81, 17.37], [1.33, 1.45, 18.14], [-2.82, 2.9, 7.38], [-1.41, 1.45, 8.08], [-0.0, 4.36, 9.81], [1.41, 2.91, 10.65], [-2.82, 2.91, 12.33], [-1.41, 1.45, 13.17], [-2.82, 1.46, 14.84], [1.41, 2.91, 15.67], [-0.01, 2.9, 17.32], [-1.38, 1.46, 18.06], [-1.34, 2.63, 32.86], [1.19, 2.96, 32.95], [-3.88, 2.3, 32.49], [0.18, 1.08, 31.44], [-1.45, 2.81, 30.41], [1.9, 2.2, 29.9], [-3.96, 2.46, 29.73], [-2.28, 3.65, 28.09], [0.34, 3.88, 27.99], [-4.79, 3.29, 27.36], [-0.76, 2.06, 26.41], [-2.37, 3.74, 25.47], [0.96, 3.15, 24.84], [-4.88, 3.37, 24.73], [-3.2, 4.57, 23.08], [-3.42, 1.9, 23.03], [-0.03, 1.3, 22.29], [-1.72, 3.01, 21.45], [-3.23, 4.72, 20.29], [-0.03, 4.18, 19.94], [-0.12, 1.5, 19.64]], "largest_force_eV_per_A": 0.053}, "run_times": ["structure search with the learned potential PET-MAD and D3 (51 atoms): 61 s on 16 vCPUs (Intel Xeon).", "r²SCAN+rVV10 relaxation of a slab in our DFT code, 3 runs (21 to 51 atoms): 26 to 176 s each on 16 vCPUs (AMD EPYC).", "r²SCAN+rVV10 single point of a slab in our DFT code, 3 runs (21 to 51 atoms): 19 to 162 s each on 16 vCPUs (AMD EPYC)."]}